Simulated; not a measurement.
{"material": "amorphous B₀.₉Be₀.₁O₁.₄₅ on GaN", "family": "amorphous insulators on GaN and silicon carbide", "design": {"channel": "GaN", "host": "B", "guest": "Be", "share": 0.1, "nitrogen": 0}, "what": "one cell of amorphous B₀.₉Be₀.₁O₁.₄₅", "formula": "Be5B48O77", "method": "Quenched from the melt with the learned potential PET-MAD, which also gave the vibrations, and relaxed with its cell in r²SCAN (our DFT code). The gap with vibrations is from one snapshot, so its difference from the gap at rest is noisy. A gap is at Γ. It passes over one filled level for every 20 anions, and up to as many empty ones that are spread over fewer than ten atoms. The optical permittivity is from r²SCAN in VASP.", "check_against_measurements": {"summary": "Barriers for holes were compared with 18 photoemission values from three groups, mostly of simple oxides on GaN. A change of insulator within one group's values was 0.63 eV off, against 1.03 eV for predicting no change, but among the metal oxides alone it was hardly better than predicting no change. Barriers for electrons failed the same check (1.6 eV off, no better than no change), and oxynitrides, the interface's own dipole and the other properties are unchecked.", "properties": {"barrier for holes": {"bar": "missed, with an error in a change of 0.63 eV, where 0.5 was allowed and predicting no change gives 1.03", "least_change_taken_as_resolved": "0.65 eV"}}, "failed": {"barrier for electrons": "an error in a change of 1.63 eV, against a bar of 0.50 and 1.60 for predicting no change"}}, "known_limit": "Against 12 measured cases on GaN and SiC, ten of this method's conduction edges were within about 0.8 eV, as often high as low. MgO's was about 3 eV too low, and that of an oxide of Al and Ti 1.5 eV too high. So a change in the barrier for electrons between insulators was no better than predicting none.", "caveats": ["By our own rule, a cell is partly crystallised if its cations' strongest Bragg peak is over half a perfect crystal's. Glassy ones have 0.15 to 0.4 of it, and some lie between.", "The hybrid's gaps of these glasses can miss those of real films by about 2 eV either way. Silica's is 9.9 eV against a measured 8.9 (Afanas'ev and Stesmans, 2000), and MgO's barriers on GaN are 2.3 eV for holes and 0.1 for electrons, against a measured 1.2 and 2.8 (Supardan and colleagues, 2019)."], "quench_ps": 14.4, "partly_crystallised": false, "density_g_cm3": 1.59, "optical_permittivity_zz": 1.975, "gap_ev": {"r2scan": 5.927, "hse06": 7.013, "dielectric_dependent_pbe0": 10.319, "dielectric_dependent_pbe0_with_vibrations": 10.167}, "cations": {"B": {"anions_around": 3.0, "median_bond_angstrom": 1.366}, "Be": {"anions_around": 3.2, "median_bond_angstrom": 1.544}}, "largest_force_left_ev_angstrom": 0.054, "structure_from_learned_potential": {"lattice_angstrom": [[12.222, 0.0, 0.0], [0.0, 12.222, 0.0], [0.0, 0.0, 12.222]], "sites_fractional": [["B", 0.1237, 0.6912, 0.5592], ["Be", 0.1163, 0.0058, 0.2173], ["B", 0.6635, 0.6649, 0.9463], ["O", 0.8723, 0.3334, 0.2143], ["O", 0.8152, 0.0588, 0.5944], ["B", 0.9021, 0.5166, 0.695], ["B", 0.9058, 0.838, 0.736], ["O", 0.931, 0.8251, 0.3906], ["B", 0.0255, 0.6626, 0.2227], ["O", 0.7348, 0.0637, 0.1053], ["O", 0.7418, 0.4643, 0.2872], ["B", 0.3813, 0.9229, 0.4698], ["O", 0.6883, 0.1599, 0.269], ["O", 0.0381, 0.8165, 0.9818], ["B", 0.0224, 0.7679, 0.3999], ["O", 0.6949, 0.8753, 0.1148], ["B", 0.6561, 0.5425, 0.2618], ["O", 0.5549, 0.942, 0.2288], ["O", 0.6018, 0.5967, 0.3391], ["O", 0.6247, 0.0768, 0.6234], ["O", 0.5671, 0.7085, 0.9735], ["O", 0.9578, 0.5219, 0.7938], ["B", 0.2667, 0.419, 0.3256], ["B", 0.0093, 0.1214, 0.3675], ["B", 0.7358, 0.1, 0.3511], ["O", 0.2962, 0.184, 0.3979], ["O", 0.9194, 0.667, 0.9654], ["B", 0.4736, 0.7404, 0.4959], ["O", 0.804, 0.8779, 0.7298], ["Be", 0.0826, 0.4764, 0.8102], ["O", 0.2805, 0.579, 0.7275], ["O", 0.1168, 0.3902, 0.8886], ["B", 0.1176, 0.8898, 0.0236], ["O", 0.3191, 0.9961, 0.5262], ["O", 0.7862, 0.8038, 0.5527], ["O", 0.3505, 0.3797, 0.2595], ["B", 0.7409, 0.8541, 0.6364], ["O", 0.1813, 0.2363, 0.7906], ["O", 0.5739, 0.1697, 0.115], ["O", 0.5089, 0.8745, 0.0527], ["O", 0.8053, 0.0135, 0.3324], ["O", 0.9147, 0.7368, 0.7962], ["B", 0.239, 0.9606, 0.8704], ["B", 0.4104, 0.3869, 0.5784], ["O", 0.6319, 0.8837, 0.6452], ["O", 0.2138, 0.3058, 0.1511], ["B", 0.8928, 0.2568, 0.472], ["B", 0.2043, 0.1311, 0.7649], ["B", 0.8914, 0.9926, 0.2636], ["Be", 0.7832, 0.4474, 0.4223], ["B", 0.1494, 0.286, 0.8873], ["B", 0.7942, 0.4077, 0.198], ["B", 0.9836, 0.3254, 0.2046], ["O", 0.4445, 0.1005, 0.2464], ["O", 0.1377, 0.4587, 0.6784], ["Be", 0.9983, 0.638, 0.8408], ["O", 0.7946, 0.5401, 0.6922], ["O", 0.2073, 0.8985, 0.9559], ["O", 0.1535, 0.7136, 0.6661], ["O", 0.4051, 0.2948, 0.5144], ["B", 0.1346, 0.2645, 0.0844], ["O", 0.0277, 0.2623, 0.1237], ["O", 0.738, 0.7336, 0.3534], ["B", 0.0952, 0.4791, 0.2593], ["B", 0.713, 0.0863, 0.5565], ["O", 0.3325, 0.9352, 0.8147], ["O", 0.0015, 0.8788, 0.7039], ["O", 0.0856, 0.7712, 0.4953], ["B", 0.4723, 0.9988, 0.2827], ["B", 0.5839, 0.8962, 0.1322], ["O", 0.0486, 0.3792, 0.2783], ["B", 0.1873, 0.6429, 0.7453], ["B", 0.9813, 0.7397, 0.0358], ["O", 0.4001, 0.2469, 0.1278], ["O", 0.1994, 0.5009, 0.2894], ["O", 0.5003, 0.8474, 0.8596], ["O", 0.1216, 0.5811, 0.5268], ["O", 0.5631, 0.7613, 0.4343], ["B", 0.6382, 0.6993, 0.3776], ["O", 0.4534, 0.6399, 0.5431], ["B", 0.5239, 0.5631, 0.5825], ["O", 0.4924, 0.9906, 0.7295], ["B", 0.5859, 0.982, 0.6689], ["B", 0.0738, 0.5096, 0.5977], ["O", 0.2531, 0.1102, 0.6661], ["B", 0.8484, 0.7124, 0.8867], ["B", 0.3224, 0.3086, 0.1772], ["O", 0.2527, 0.3728, 0.4253], ["O", 0.7416, 0.7274, 0.8925], ["B", 0.4734, 0.1718, 0.1652], ["O", 0.9634, 0.4985, 0.6016], ["O", 0.6198, 0.5904, 0.633], ["B", 0.0511, 0.9654, 0.6529], ["B", 0.2551, 0.4809, 0.6829], ["O", 0.1238, 0.6182, 0.834], ["B", 0.4419, 0.9248, 0.8033], ["O", 0.7459, 0.5299, 0.501], ["B", 0.5252, 0.8123, 0.9603], ["O", 0.0342, 0.5532, 0.2007], ["O", 0.1071, 0.937, 0.1193], ["O", 0.7634, 0.4319, 0.0941], ["O", 0.6958, 0.1222, 0.4526], ["B", 0.6662, 0.13, 0.1632], ["O", 0.6306, 0.5572, 0.1545], ["O", 0.3961, 0.8203, 0.5129], ["B", 0.2074, 0.1296, 0.3566], ["O", 0.6915, 0.5595, 0.9705], ["O", 0.1566, 0.2262, 0.9832], ["O", 0.9795, 0.7269, 0.1442], ["O", 0.4983, 0.4535, 0.5742], ["O", 0.9976, 0.0349, 0.288], ["B", 0.7219, 0.5515, 0.6045], ["O", 0.4275, 0.953, 0.3724], ["O", 0.8453, 0.3475, 0.443], ["O", 0.9139, 0.2247, 0.5781], ["B", 0.9107, 0.1158, 0.6051], ["O", 0.873, 0.9429, 0.1659], ["O", 0.1774, 0.0481, 0.8375], ["B", 0.3171, 0.28, 0.4479], ["O", 0.0036, 0.0661, 0.6405], ["Be", 0.815, 0.7931, 0.4314], ["O", 0.2105, 0.0641, 0.2695], ["O", 0.1551, 0.949, 0.6183], ["B", 0.6926, 0.5153, 0.0715], ["O", 0.0641, 0.7014, 0.3184], ["O", 0.1073, 0.1468, 0.4104], ["B", 0.2435, 0.017, 0.6049], ["B", 0.7672, 0.9588, 0.1295], ["O", 0.3231, 0.4044, 0.6476], ["O", 0.9193, 0.1798, 0.3897]]}, "structure_after_r2scan": {"lattice_angstrom": [[12.257, -0.108, 0.189], [-0.108, 12.393, -0.069], [0.189, -0.069, 12.349]], "sites_fractional": [["B", 0.1459, 0.6924, 0.5613], ["Be", 0.1208, 0.0081, 0.2134], ["B", 0.6659, 0.6765, 0.9554], ["O", 0.8613, 0.3407, 0.2252], ["O", 0.83, 0.0248, 0.5612], ["B", 0.8775, 0.5313, 0.7016], ["B", 0.933, 0.8506, 0.7643], ["O", 0.9552, 0.7917, 0.426], ["B", 0.061, 0.6956, 0.2164], ["O", 0.7232, 0.0607, 0.0962], ["O", 0.7369, 0.4682, 0.3107], ["B", 0.3946, 0.9241, 0.49], ["O", 0.6724, 0.1435, 0.2651], ["O", 0.0506, 0.8405, 0.9899], ["B", 0.0558, 0.7588, 0.4106], ["O", 0.7003, 0.8722, 0.1112], ["B", 0.6659, 0.5587, 0.293], ["O", 0.5585, 0.9134, 0.2364], ["O", 0.6082, 0.6057, 0.3733], ["O", 0.6445, 0.0473, 0.6162], ["O", 0.5633, 0.7122, 0.9632], ["O", 0.9415, 0.5442, 0.7936], ["B", 0.2656, 0.3957, 0.254], ["B", 0.0006, 0.1305, 0.3451], ["B", 0.7302, 0.0859, 0.3377], ["O", 0.2877, 0.1824, 0.3843], ["O", 0.8899, 0.7381, 0.0216], ["B", 0.4739, 0.7451, 0.5289], ["O", 0.8361, 0.899, 0.7582], ["Be", 0.0591, 0.482, 0.8029], ["O", 0.2695, 0.5469, 0.7197], ["O", 0.0831, 0.396, 0.8801], ["B", 0.1338, 0.915, 0.0122], ["O", 0.3425, 0.0097, 0.5375], ["O", 0.8286, 0.7809, 0.6078], ["O", 0.3367, 0.3344, 0.19], ["B", 0.7756, 0.8475, 0.6753], ["O", 0.1682, 0.2527, 0.782], ["O", 0.5543, 0.1464, 0.1174], ["O", 0.5152, 0.8736, 0.0543], ["O", 0.8053, 0.0102, 0.3047], ["O", 0.9312, 0.7555, 0.8324], ["B", 0.2493, 0.9864, 0.8592], ["B", 0.3787, 0.3928, 0.5518], ["O", 0.6662, 0.8688, 0.6791], ["O", 0.1831, 0.2274, 0.1533], ["B", 0.8873, 0.2444, 0.4683], ["B", 0.202, 0.1504, 0.7584], ["B", 0.892, 0.0038, 0.2342], ["Be", 0.7692, 0.4299, 0.4444], ["B", 0.1265, 0.2981, 0.8777], ["B", 0.789, 0.4199, 0.2173], ["B", 0.966, 0.3437, 0.1806], ["O", 0.4342, 0.0574, 0.2459], ["O", 0.1049, 0.4587, 0.6714], ["Be", 0.0024, 0.6522, 0.8201], ["O", 0.7691, 0.539, 0.7096], ["O", 0.2182, 0.9153, 0.9359], ["O", 0.1872, 0.708, 0.6625], ["O", 0.3921, 0.3174, 0.472], ["B", 0.1073, 0.2454, 0.0768], ["O", 0.0011, 0.2628, 0.1137], ["O", 0.7529, 0.7254, 0.4137], ["B", 0.1108, 0.5046, 0.1931], ["B", 0.7253, 0.0553, 0.5394], ["O", 0.3477, 0.9797, 0.805], ["O", 0.0311, 0.8789, 0.7225], ["O", 0.1344, 0.772, 0.4915], ["B", 0.4748, 0.968, 0.291], ["B", 0.5889, 0.8848, 0.134], ["O", 0.0295, 0.4294, 0.2088], ["B", 0.1962, 0.6303, 0.7387], ["B", 0.9843, 0.7872, 0.0611], ["O", 0.3631, 0.1625, 0.1099], ["O", 0.2164, 0.4822, 0.2102], ["O", 0.467, 0.8458, 0.8722], ["O", 0.1037, 0.5895, 0.5332], ["O", 0.5728, 0.7625, 0.4797], ["B", 0.6482, 0.6998, 0.4249], ["O", 0.4393, 0.6453, 0.5652], ["B", 0.4984, 0.5602, 0.5997], ["O", 0.5267, 0.9842, 0.7502], ["B", 0.6148, 0.9649, 0.6845], ["B", 0.0468, 0.5204, 0.5981], ["O", 0.2527, 0.1302, 0.6599], ["B", 0.8513, 0.7434, 0.9205], ["B", 0.2961, 0.2399, 0.1481], ["O", 0.2512, 0.3705, 0.3598], ["O", 0.746, 0.7335, 0.8972], ["B", 0.4523, 0.122, 0.1586], ["O", 0.9361, 0.518, 0.605], ["O", 0.5928, 0.5766, 0.6545], ["B", 0.0693, 0.9619, 0.6563], ["B", 0.2237, 0.4645, 0.6635], ["O", 0.1209, 0.6182, 0.8215], ["B", 0.4474, 0.9346, 0.8114], ["O", 0.7143, 0.4944, 0.5289], ["B", 0.5172, 0.8125, 0.9606], ["O", 0.0816, 0.6038, 0.1574], ["O", 0.1314, 0.9772, 0.0992], ["O", 0.7656, 0.4552, 0.1169], ["O", 0.6971, 0.0968, 0.4427], ["B", 0.6508, 0.1173, 0.16], ["O", 0.6553, 0.5932, 0.1892], ["O", 0.4041, 0.83, 0.5465], ["B", 0.1991, 0.1218, 0.3528], ["O", 0.6962, 0.5812, 0.9992], ["O", 0.1389, 0.2413, 0.9718], ["O", 0.0082, 0.7767, 0.1673], ["O", 0.4616, 0.4566, 0.584], ["O", 0.9948, 0.0462, 0.2641], ["B", 0.6928, 0.5339, 0.6268], ["O", 0.4412, 0.9305, 0.3884], ["O", 0.8429, 0.3387, 0.4576], ["O", 0.9137, 0.1984, 0.5655], ["B", 0.9178, 0.0897, 0.5852], ["O", 0.8771, 0.9573, 0.1353], ["O", 0.182, 0.069, 0.8324], ["B", 0.3081, 0.2873, 0.4069], ["O", 0.0088, 0.0479, 0.6276], ["Be", 0.8446, 0.7685, 0.4827], ["O", 0.2051, 0.0305, 0.2961], ["O", 0.1758, 0.9563, 0.6247], ["B", 0.7039, 0.5445, 0.1005], ["O", 0.0962, 0.7062, 0.3186], ["O", 0.0967, 0.1631, 0.3847], ["B", 0.2587, 0.031, 0.6087], ["B", 0.7659, 0.9614, 0.1138], ["O", 0.2742, 0.3941, 0.5988], ["O", 0.9079, 0.1794, 0.3751]]}, "run_times": ["r²SCAN and HSE06 on the channel's crystal in our DFT code (4 atoms): 11 s on 16 vCPUs (Intel Xeon).", "melt, quench and vibrations of the glass with PET-MAD, 6 runs (130 atoms): 5,224 to 5,422 s each on 4 vCPUs (AMD EPYC).", "r²SCAN relaxation of the glass in our DFT code, 6 runs (130 atoms): 311 to 1,021 s each on 16 vCPUs (AMD EPYC, Intel Xeon).", "levels of the glass in our DFT code, once with HSE06 and twice with dielectric-dependent PBE0, 6 runs (130 atoms): 217 to 581 s each on 16 vCPUs (AMD EPYC, Intel Xeon).", "melt and quench of the insulator on the channel with PET-MAD, 10 runs (319 atoms): 1,572 to 3,678 s each on 16 vCPUs (AMD EPYC).", "r²SCAN relaxation of the stack in our DFT code, 10 runs (409 atoms): 523 to 881 s each on 16 vCPUs (AMD EPYC, Intel Xeon)."]}